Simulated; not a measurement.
{"formula": "KIrZnH6", "space_group": "P312", "property": "band gap", "method": {"name": "HSE06, without phonons or spin–orbit coupling, but for the values that name the coupling", "program": "dft", "known_error": "In our tests on nine compounds of Pd, Pt or Ir without moments, none an oxide, fluoride or chloride, HSE06 missed the measured gap by 0.3 eV on average, either way."}, "notes": ["If this gap lies between the filled and the empty d levels of Ir, excitations within that shell can absorb light far below it.", "HSE06's band edges were sought on its k-mesh, at points where the ground state's bands lie at or near their edges, and where its own levels pointed to a narrower gap. So a place that symmetry doesn't fix is usually taken from those bands, and is only rough.", "The change that spin–orbit coupling makes to the gap is from HSE06 made self-consistent with it.", "Coordinates of k are in the reciprocal axes of the conventional cell."], "structure": {"cell": {"a": 4.606, "c": 5.842}, "sites": [["K", "1a", 0, 0, 0], ["Ir", "1d", "1/3", "2/3", 0.5], ["Zn", "1f", "2/3", "1/3", 0.5], ["H", "6l", 0.0491, 0.3747, 0.3291]], "relaxed_in": "r²SCAN", "starting_structure": "a calculated one from the Alexandria database"}, "values": {"band_gap_eV": 3.78, "gap_type": "indirect", "valence_top_at": "near k = (0, 0, 0.32)", "conduction_bottom_at": "near k = (0.33, 0.33, 0.43)", "least_direct_gap_eV": 4.53, "least_direct_gap_at": "near k = (0.33, 0.33, 0.43)", "band_gap_with_spin_orbit_eV": 3.57, "least_direct_gap_with_spin_orbit_eV": 4.07}, "ground_state": {"method": "r²SCAN", "program": "dft", "energy_above_hull_meV_per_atom": 0, "band_gap_eV": 3.03, "band_gap_with_spin_orbit_eV": 2.84, "magnetic_order": "none"}, "run_times": {"this_property": ["HSE06 single point with band energies, 2 runs (9 atoms): 6 s (48 k-points, bands at 1 k-point) and 10 s (4×4×4 k-mesh, bands at 2 k-points) on 16 vCPUs.", "HSE06+SOC single point with band energies (9 atoms, 48 k-points, bands at 1 k-point): 23 s on 16 vCPUs (AMD EPYC).", "Together these used 10 vCPU-minutes."]}}